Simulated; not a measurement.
{"formula": "Sr(SCN)2", "space_group": "C2/c", "property": "point defect", "of": {"defect": "N vacancy"}, "method": {"name": "DD-RSH-CAM supercell at one k-point, with the atoms held where r²SCAN left them after a search in PBEsol, and corrected for its size", "program": "VASP 6.6.1, with our DFT code for the band gap and the permittivities, and pydefect 0.10.1 for the correction", "known_error": "Seven anion vacancies' levels were 0.2 eV from measured ones on average."}, "notes": ["Charges from +3 to −3 were calculated, in a supercell of 56 atoms whose images lie 10.5 Å apart. There, at one mean-value k-point, away from Γ, VASP relaxed 13 defect structures with PBEsol, and then, with r²SCAN, the best at each charge that the defect held. A relaxation stops, often at its first step in the second functional, once it is predicted to gain under 4 meV more in the first or 8 meV in the second, and that gain is counted. One that runs out of steps may have up to 50 meV left. The size correction (after Kumagai and Oba) uses a static permittivity of 5.4 to 6.9 by axis.", "Only the nearest neighbours are listed, so longer bonds may be left out.", "The remaining notes are on the crystal's structure and ground state.", "The gap in r²SCAN is typically 20 to 30% too narrow, by our tests."], "caution": "Some of these results are doubtful; see the notes after them.", "structure": {"cell": {"a": 10.012, "b": 6.613, "c": 8.127, "beta": 90.42}, "sites": [["Sr", "4e", 0, 0.095, 0.25], ["C", "8f", 0.1182, 0.3594, 0.8957], ["N", "8f", 0.0592, 0.2187, 0.9467], ["S", "8f", 0.2012, 0.4502, 0.3228]], "relaxed_in": "r²SCAN", "starting_structure": "a measured one from the Crystallography Open Database"}, "values": {"host_band_gap_eV": 6.52, "stable_charges": [1, 0, -2, -3], "further_charges_may_be_stable": true, "transition_levels": [{"charges": "+1/0", "above_valence_band_eV": 2.95, "below_conduction_band_eV": 3.58}, {"charges": "0/-2", "above_valence_band_eV": 4.42, "below_conduction_band_eV": 2.1}, {"charges": "-2/-3", "above_valence_band_eV": 5.78, "below_conduction_band_eV": 0.74}]}, "ground_state": {"method": "r²SCAN", "program": "our DFT code", "energy_above_hull_meV_per_atom": 144, "magnetic_order": "none"}, "notes_on_the_results": {"notes": ["VASP then ran DD-RSH-CAM on five of the defect's structures and on the perfect cell, with the atoms held. Those are the states that were stable in r²SCAN or might become so, and the hybrid hasn't tested any other charge. The valence-band top is the perfect cell's highest level, moved by r²SCAN's step from its k-point to the true top, and the gap of 6.5 eV is DD-RSH-CAM's by our DFT code. DD-RSH-CAM's share of exact exchange falls from 100% at short range to 31% at long range, which is the inverse of the crystal's electronic permittivity, and is half way between at 0.4 Å.", "As the Fermi level rises through the gap, the defect's charge goes from +1 to 0, then −2, then −3. (+1/0) lies 2.95 eV above the valence-band top and 3.58 eV below the conduction-band bottom. (0/−2) lies 4.42 eV above the valence-band top and 2.10 eV below the conduction-band bottom. It takes more than one electron at once, but there the charge −1 lies 0.08 eV higher, so near that a negative U isn't shown. (−2/−3) lies 5.78 eV above the valence-band top and 0.74 eV below the conduction-band bottom.", "Counting from the valence-band top, the study from r²SCAN's energies, in HSE06's gap of 5.0 eV, has (+1/0) at 2.14 eV; (0/−2) at 3.49 eV; (−2/−3) at 4.71 eV. That puts (+1/0) 2.87 eV, (0/−2) 1.51 eV and (−2/−3) 0.29 eV below HSE06's conduction-band bottom.", "At a charge of +1, one S atom nearby moves 1.1 Å towards the site, and then has 1 C at 1.53 Å. At a charge of 0, with one unpaired electron and 69% of the atoms' spin on one C, its nearest C (at first 1.18 Å away) moves about 0.85 Å inwards. At a charge of −2, with one unpaired electron and 73% of the atoms' spin on one C and one N, one C atom nearby moves 1.2 Å, and then has 1 C at 1.47 Å and 1 S at 1.78 Å, while one other C atom moves 1.0 Å towards the site. At a charge of −3, one C atom nearby moves 1.2 Å, and then has 1 C at 1.41 Å, while one other C atom moves 1.1 Å towards the site.", "At a charge of +1, DD-RSH-CAM leaves a force of 3.4 eV/Å, net of any in the perfect cell, on an atom, so that state might gain up to some tenths of an eV by relaxing.", "In the study in r²SCAN, the last electron at a charge of −3 is bound hardly more deeply, if at all, than one that traps itself in the perfect crystal, which gains 0.92 eV with its self-interaction avoided. So it may belong or pass to the host, and that charge may not be stable."]}, "run_times": {"this_property": ["Our DFT code, r²SCAN DFPT permittivity and Born charges with their ground state (14 atoms, 45 k-points, further k-points of its own for the field's response): 9 s on 16 vCPUs (AMD EPYC).", "Our DFT code, RPA@r²SCAN dielectric matrix at one q-point with its ground state (14 atoms, 3 k-points, 1,122 empty bands, 150 eV screening cutoff): 28 s on 16 vCPUs (AMD EPYC).", "Our DFT code, DD-RSH-CAM single point (14 atoms, 24 k-points): 42 s on 16 vCPUs (AMD EPYC).", "Our DFT code, DD-RSH-CAM's screened stand-in single point with band energies (14 atoms, 24 k-points, bands at 8 k-points): 1.9 min on 16 vCPUs (AMD EPYC).", "Our DFT code, r²SCAN single point (14 atoms, 45 k-points): 9 s on 4 vCPUs (AMD EPYC).", "Our DFT code, HSE06 single point with band energies (14 atoms, 24 k-points, bands at 8 k-points): 95 s on 16 vCPUs (AMD EPYC).", "Our DFT code, r²SCAN single point with band energies (14 atoms, 75 k-points, bands at 4 k-points): 10 s on 4 vCPUs (AMD EPYC).", "Our DFT code, r²SCAN DFPT Γ-point phonons, permittivity and Born charges with their ground state (14 atoms, 45 k-points, further k-points of its own for the field's response): 19 s on 16 vCPUs (AMD EPYC).", "pydefect, finite-size charge corrections, 18 runs: 2 to 3 s each on 4 vCPUs, summing to 41 s.", "Its runs, timed or not, include those on the perfect crystal, and the semilocal search for the defect's structures."]}}